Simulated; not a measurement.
{"formula": "Pb2ZnF6", "space_group": "P4_2/ncm", "property": "orbital make-up of the electronic states", "method": {"name": "r²SCAN, with Löwdin's projections of the states", "program": "our DFT code", "known_error": "In our tests on 61 crystals, our DFT code and VASP agreed within 0.05 eV on a centre and 1 point on a share nine times in ten, but another choice of orbitals often changes a share by 10 to 60% of itself, and typically moves a centre by 0.1 eV, or by 0.3 for an early metal's d and 0.7 for a metal's p."}, "notes": ["Our DFT code projects the states on free atoms' orbitals, made orthogonal by Löwdin's method, and our own script averages over energy, so counts and shares are approximate.", "A shell's centre is the mean energy of the middle 80% of its filled states, over all its element's atoms, and its marks are the means around their 10% and 90% points. Its count includes its share of the bonds, so a formally empty shell has one too.", "What a shell has below the lowest energy that is counted, as in the 2s bands of N, O and F, is left out, so its count can be short.", "In our tests against measurement (in arXiv:1505.05245 and arXiv:2007.11150), r²SCAN put the d states of Zn and Cd 1.6 to 3.2 eV too high.", "Energies are from the valence-band top, and states are counted down to −12 eV, or −17 for Pb 6s and Zn 3d. A shell may have gaps between its marks, so its centre is a mean and needn't be a level. Weight in a distant band can pull a mark far out, and the centre too.", "The shares of the highest filled and the lowest empty state are means over any states that are degenerate with them. Those within 0.3 eV can differ, since a flatter band nearby can outweigh that state.", "The rest of the states lies in shells that aren't named, such as most elements' outer s, or in no orbital, as between the atoms. Most metals' empty p shells aren't projected on, so their neighbours' counts and shares take in part of that weight.", "These states are calculated without spin–orbit coupling, which would split Pb 6p.", "The remaining notes are on the crystal's structure and ground state.", "Without spin–orbit coupling, the gap in r²SCAN of a halide of Tl or Pb is typically about 10% too narrow.", "With spin–orbit coupling a gap in r²SCAN is usually too narrow, so it needn't be nearer the real one than the gap without."], "caution": "The crystal's structure or ground state is in some doubt; see the notes after the results.", "structure": {"origin_choice": 2, "cell": {"a": 5.645, "c": 15.942}, "sites": [["Pb", "8i", 0.0101, 0.0101, 0.1556], ["Zn", "4c", 0, 0, 0.5], ["F", "4a", 0.75, 0.25, 0], ["F", "4b", 0.75, 0.25, 0.75], ["F", "4e", 0.25, 0.25, 0.2579], ["F", "4e", 0.25, 0.25, 0.4662], ["F", "8i", 0.0542, 0.0542, 0.6219]], "relaxed_in": "r²SCAN", "starting_structure": "a calculated one from the Materials Project"}, "values": {"filled_shells": {"Pb 6s": {"electrons_per_atom": 1.9, "centre_eV": -4.8, "lower_mark_eV": -6.9, "upper_mark_eV": -0.8}, "Pb 6p": {"electrons_per_atom": 0.7, "centre_eV": -3.58, "lower_mark_eV": -4.7, "upper_mark_eV": -1.9}, "Zn 3d": {"electrons_per_atom": 10.0, "centre_eV": -3.17, "lower_mark_eV": -4.8, "upper_mark_eV": -1.1}, "F 2p": {"electrons_per_atom": 5.7, "centre_eV": -2.92, "lower_mark_eV": -5.0, "upper_mark_eV": -1.2}}, "shares_within_0.3_eV_of_the_valence_band_top_percent": {"F 2p": 56, "Zn 3d": 41, "Pb 6s": 1, "the rest": 1}, "shares_within_0.3_eV_of_the_conduction_band_bottom_percent": {"Pb 6p": 73, "F 2p": 10, "Pb 6s": 1, "the rest": 16}, "shares_of_the_highest_filled_state_percent": {"F 2p": 57, "Zn 3d": 42, "the rest": 1}, "shares_of_the_lowest_empty_state_percent": {"Pb 6p": 73, "F 2p": 8, "the rest": 18}}, "ground_state": {"method": "r²SCAN", "program": "our DFT code", "energy_above_hull_meV_per_atom": 0, "magnetic_order": "none"}, "notes_on_the_results": {"notes": ["The remaining notes are on the crystal's structure and ground state.", "The ground state's band edges weren't searched for again with spin–orbit coupling, so its gap with that may be too wide."]}, "run_times": {"this_property": ["Our DFT code, r²SCAN single point with density of states (36 atoms, 75 k-points, 400-point k-mesh for the density of states): 56 s on 16 vCPUs (AMD EPYC)."]}}